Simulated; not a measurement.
{"material": "amorphous SiO₂/largely crystalline HfO₂ with an oxide layer of 50% Sc and 50% W", "family": "dipole layers between amorphous silica and largely crystalline hafnia", "design": {"dopant": "W", "codopant": "Sc", "share": 50}, "added_cations_1e14_per_cm2": {"Sc": 3.63, "W": 3.63}, "method": "Learned potentials made this structure. NEP89 quenched the two films, and PET-MAD relaxed them, and then, with every mass set to 25 u, melted the middle of the stack at 5000 K, held it at 3200 K for 4.5 ps, cooled it to 1400 K in 9 ps and then to 100 K, and relaxed it. r²SCAN at 500 eV (PAW, Γ point, dipole correction) then relaxed it for up to 12 steps, towards 0.12 eV/Å. Atoms tagged 0 stayed where the potentials put them, and those tagged 2 moved as one body. The undoped stacks' and crystalline oxides' values were calculated beforehand in the DFT code, with the same PAW files. A threshold shift is the vacuum step of a blank, which is the same stack with a layer of HfO₂, less this stack's.", "check_against_measurements": "This method missed its check: for six elements, differences between mean shifts were 0.32 V off, where 0.25 was allowed and predicting no change gives 0.44. That supports a large change's direction, and not its size. The other quantities are unchecked. Measured with Sc alone, in other stacks: −0.05 V for a whole film of its oxide, with fixed charge taken out (Adachi et al., ECS Transactions 11(4), 157, 2007). No measured shift was compared for W.", "limits": "There is no silicon channel, gate metal or fixed charge, and the layer was put at the interface by hand. The potentials have no explicit long-range electrostatics. PET-MAD's energies favour large dipoles more than r²SCAN's do, so it probably exaggerates differences between layers. The slab's free faces can set its gap. The melt's height is fixed by an assumed volume for each oxide, which the added thickness mostly repeats.", "note": "This is one small glass. Its step scatters from glass to glass by 0.6 to 1.2 V, depending on the layer, so only the mean of many is a prediction. A state's shares are as the DFT code divides it among the atoms, and another division would give other shares.", "zero_of_the_shifts": "The blank only adds HfO₂ to HfO₂, which should shift nothing, yet its vacuum step lies 0.26 ± 0.05 V from that of the stack with no layer, for an unknown cause. So the zero of these shifts is unsure by about that much, and those from the blank were mostly more negative than the measured ones. This layer's mean shift is negative from the blank and positive from the stack with no layer, so the calculation doesn't show which way it moves a threshold.", "threshold_shift_of_all_cells_V": {"mean": -0.121, "standard_error": 0.074, "cells": 128, "mean_from_the_stack_with_no_layer": 0.144}, "r2SCAN": {"vacuum_step_hafnia_less_silica_eV": -2.518, "slab_gap_eV": 2.7, "highest_filled_state_shares": {"Si": 0.03, "O": 0.95, "Hf": 0.0, "Sc": 0.02, "W": 0.0}, "lowest_empty_state_shares": {"Si": 0.0, "O": 0.4, "Hf": 0.09, "Sc": 0.01, "W": 0.5}, "threshold_shift_V": 0.376, "largest_force_left_eV_per_angstrom": 0.082, "dopants": {"Sc": {"effective_coordination_number": 4.44, "oxygen_bond_angstrom": 2.061, "share_of_its_oxygens_on_Si": 0.41, "share_of_its_oxygens_on_Hf": 0.64}, "W": {"effective_coordination_number": 4.33, "oxygen_bond_angstrom": 1.818, "share_of_its_oxygens_on_Si": 0.17, "share_of_its_oxygens_on_Hf": 0.67}}, "Si_O_Si_bridges": 41, "oxygens_on_one_Si": 14, "O_O_bonds": 0}, "structure_from_the_learned_potentials": {"cell_angstrom": [10.5, 10.5, 30.0], "elements": "Si Si O O O Si O Si Si O O Si O O Si O O O O O O Si O O Si Si Si Si O O O Si O O O O Si O Si O O O O O Si O O O Si O O Si O Si O O Si O O O Si O Si O O O O O Si O Si O Hf O Hf O O O O O O O O O Hf Hf Hf Hf O O O O O O O Hf Hf Hf O O O O O Hf Hf O O O O Hf O Hf O O O Hf O Hf Hf O Hf O O Hf O O O O Hf Hf Hf O Hf O O O O O Hf O Hf O O O O Sc O O O O O O W Sc O O O O O O W O O O W O W Sc O Sc", "tags": "11010011101110000100101101000010011000100000001101111100010111110011101111111111112121212122211211222122222122221212212212121221212111212111122211111111111111111111111111", "positions_angstrom": [[0.015, 8.205, 12.246], [5.685, 7.487, 9.654], [6.332, 1.3, 5.312], [5.814, 3.802, 12.512], [5.314, 8.679, 8.52], [4.929, 1.329, 6.166], [3.992, 2.128, 11.687], [8.545, 4.577, 10.516], [9.601, 2.658, 12.66], [9.841, 3.925, 7.04], [7.418, 5.496, 11.26], [4.94, 2.538, 12.939], [1.291, 5.064, 12.301], [1.359, 10.039, 5.559], [8.41, 9.022, 7.507], [3.289, 8.158, 5.739], [5.456, 6.79, 6.536], [9.927, 5.381, 10.37], [3.045, 9.826, 7.752], [9.927, 9.384, 7.078], [4.451, 6.499, 10.106], [8.284, 3.799, 7.501], [1.966, 1.021, 10.215], [0.392, 2.237, 11.771], [10.483, 0.13, 6.204], [7.427, 1.215, 14.145], [7.74, 1.018, 6.087], [6.879, 6.454, 7.23], [4.402, 2.863, 6.246], [0.426, 1.409, 7.074], [8.755, 1.389, 13.235], [3.821, 6.833, 6.518], [3.861, 0.31, 5.476], [9.607, 2.752, 16.737], [8.632, 3.352, 11.57], [8.003, 7.577, 6.902], [0.567, 2.962, 7.466], [3.082, 6.84, 7.997], [0.489, 1.735, 10.22], [7.867, 2.301, 7.073], [8.279, 9.181, 9.099], [9.19, 0.723, 5.333], [6.716, 6.516, 8.85], [3.444, 5.372, 5.892], [4.472, 10.071, 8.525], [1.948, 3.514, 6.891], [5.968, 1.256, 13.267], [4.413, 0.104, 10.061], [2.856, 9.693, 6.122], [10.114, 7.074, 13.335], [9.791, 0.664, 9.979], [3.375, 5.771, 9.155], [6.113, 8.216, 10.994], [3.756, 4.017, 15.398], [8.104, 3.951, 9.093], [0.556, 2.949, 9.084], [3.469, 4.04, 6.842], [10.25, 10.261, 17.141], [7.447, 10.14, 6.869], [8.807, 0.516, 20.252], [6.709, 5.142, 12.663], [3.434, 10.183, 12.206], [0.9, 5.805, 10.936], [0.907, 7.427, 11.095], [3.98, 4.497, 8.347], [5.157, 0.792, 7.7], [2.01, 5.365, 9.852], [7.341, 0.153, 11.089], [3.294, 0.801, 11.062], [7.414, 4.981, 6.805], [8.671, 10.024, 10.444], [9.3, 8.979, 11.515], [7.671, 2.338, 20.538], [2.392, 8.01, 21.047], [7.482, 9.018, 20.071], [8.869, 8.01, 16.363], [2.973, 0.211, 20.552], [5.355, 0.027, 16.694], [9.545, 2.917, 21.092], [5.828, 0.102, 20.458], [2.02, 5.639, 20.404], [4.426, 1.971, 18.962], [2.33, 9.601, 24.679], [5.86, 7.884, 21.01], [2.328, 2.917, 23.153], [2.471, 9.205, 19.188], [5.827, 8.166, 23.159], [6.838, 9.312, 16.452], [4.078, 6.762, 22.673], [3.875, 7.872, 18.912], [9.329, 9.597, 24.684], [7.578, 9.284, 22.866], [2.327, 1.541, 24.626], [9.898, 5.563, 20.302], [7.347, 4.267, 19.903], [4.08, 0.252, 24.251], [4.069, 6.654, 20.413], [8.292, 4.13, 15.56], [2.328, 6.791, 24.629], [0.578, 9.284, 22.863], [0.581, 6.763, 22.672], [3.024, 0.242, 15.007], [0.578, 4.034, 22.861], [5.828, 2.918, 23.154], [7.579, 0.25, 24.252], [2.326, 4.349, 24.68], [7.576, 6.764, 22.673], [2.083, 2.709, 21.028], [4.077, 1.513, 22.67], [7.579, 5.501, 24.252], [0.581, 1.512, 22.668], [9.328, 2.917, 23.153], [9.158, 8.07, 21.048], [5.83, 4.346, 24.682], [5.856, 7.608, 15.868], [4.078, 5.501, 24.254], [7.58, 1.513, 22.669], [2.657, 9.274, 13.855], [0.579, 5.5, 24.251], [9.329, 6.788, 24.626], [0.524, 7.24, 20.494], [4.079, 4.035, 22.865], [0.632, 9.564, 20.052], [9.328, 8.167, 23.157], [7.613, 7.353, 19.126], [4.081, 9.287, 22.862], [9.328, 1.537, 24.622], [4.318, 3.253, 16.74], [2.329, 8.167, 23.156], [5.922, 3.838, 18.356], [0.579, 0.252, 24.249], [7.608, 5.106, 13.988], [0.819, 4.025, 20.192], [7.323, 2.436, 15.177], [5.828, 9.595, 24.688], [0.811, 7.753, 18.365], [9.329, 4.347, 24.68], [1.202, 4.29, 18.203], [3.689, 1.102, 16.614], [5.677, 2.682, 21.098], [0.34, 0.905, 20.654], [5.829, 1.535, 24.621], [7.579, 4.035, 22.863], [5.826, 6.786, 24.628], [3.079, 7.286, 14.363], [0.531, 5.477, 14.002], [4.013, 2.902, 14.223], [7.295, 2.134, 18.596], [1.12, 8.44, 15.539], [7.041, 4.63, 17.002], [2.144, 4.484, 15.412], [0.214, 1.983, 19.048], [0.753, 3.615, 16.638], [9.029, 1.122, 18.085], [5.643, 6.365, 12.933], [9.947, 3.615, 13.926], [10.192, 5.089, 15.944], [4.871, 5.169, 19.391], [4.969, 8.797, 13.662], [1.785, 2.198, 16.424], [4.478, 1.233, 20.572], [7.693, 9.862, 18.187], [0.949, 9.335, 12.934], [4.613, 5.345, 15.129], [10.478, 8.537, 16.849], [2.647, 10.481, 17.791], [4.889, 7.114, 14.415], [5.729, 9.859, 11.851], [7.529, 10.284, 14.891], [7.914, 6.069, 20.532]]}, "structure_after_r2SCAN": {"cell_angstrom": [10.5, 10.5, 30.0], "elements": "Si Si O O O Si O Si Si O O Si O O Si O O O O O O Si O O Si Si Si Si O O O Si O O O O Si O Si O O O O O Si O O O Si O O Si O Si O O Si O O O Si O Si O O O O O Si O Si O Hf O Hf O O O O O O O O O Hf Hf Hf Hf O O O O O O O Hf Hf Hf O O O O O Hf Hf O O O O Hf O Hf O O O Hf O Hf Hf O Hf O O Hf O O O O Hf Hf Hf O Hf O O O O O Hf O Hf O O O O Sc O O O O O O W Sc O O O O O O W O O O W O W Sc O Sc", "tags": "11010011101110000100101101000010011000100000001101111100010111110011101111111111112121212122211211222122222122221212212212121221212111212111122211111111111111111111111111", "positions_angstrom": [[0.028, 8.256, 12.204], [5.684, 7.493, 9.652], [6.332, 1.3, 5.312], [5.79, 3.906, 12.513], [5.314, 8.679, 8.52], [4.929, 1.329, 6.166], [4.002, 2.206, 11.655], [8.519, 4.612, 10.508], [9.576, 2.721, 12.668], [9.841, 3.925, 7.04], [7.397, 5.562, 11.23], [4.923, 2.633, 12.919], [1.295, 5.115, 12.288], [1.359, 10.039, 5.559], [8.41, 9.022, 7.507], [3.289, 8.158, 5.739], [5.456, 6.79, 6.536], [9.915, 5.394, 10.371], [3.045, 9.826, 7.752], [9.927, 9.384, 7.078], [4.452, 6.501, 10.107], [8.284, 3.799, 7.501], [1.962, 1.056, 10.234], [0.354, 2.28, 11.772], [10.483, 0.13, 6.204], [7.387, 1.341, 14.154], [7.74, 1.018, 6.087], [6.879, 6.454, 7.23], [4.402, 2.863, 6.246], [0.426, 1.409, 7.074], [8.729, 1.458, 13.261], [3.821, 6.833, 6.518], [3.861, 0.31, 5.476], [9.529, 2.91, 16.722], [8.59, 3.419, 11.599], [8.003, 7.577, 6.902], [0.567, 2.962, 7.466], [3.082, 6.84, 7.997], [0.48, 1.756, 10.228], [7.867, 2.301, 7.073], [8.279, 9.181, 9.099], [9.19, 0.723, 5.333], [6.716, 6.516, 8.85], [3.444, 5.372, 5.892], [4.472, 10.071, 8.525], [1.948, 3.514, 6.891], [5.949, 1.361, 13.263], [4.408, 0.126, 10.058], [2.856, 9.693, 6.122], [10.145, 7.16, 13.332], [9.796, 0.675, 9.978], [3.378, 5.774, 9.152], [6.092, 8.252, 10.986], [3.716, 4.124, 15.363], [8.104, 3.951, 9.093], [0.556, 2.949, 9.084], [3.469, 4.04, 6.842], [10.165, 10.481, 17.15], [7.447, 10.14, 6.869], [8.64, 0.736, 20.264], [6.674, 5.254, 12.633], [3.453, 10.287, 12.229], [0.892, 5.83, 10.91], [0.889, 7.453, 11.052], [3.98, 4.497, 8.347], [5.157, 0.792, 7.7], [2.007, 5.377, 9.843], [7.345, 0.196, 11.072], [3.308, 0.865, 11.051], [7.414, 4.981, 6.805], [8.667, 10.044, 10.429], [9.282, 9.004, 11.509], [7.507, 2.566, 20.533], [2.211, 8.212, 21.065], [7.336, 9.264, 20.053], [8.803, 8.204, 16.375], [2.77, 0.453, 20.566], [5.274, 0.111, 16.715], [9.37, 3.131, 21.108], [5.641, 0.254, 20.439], [1.835, 5.846, 20.396], [4.262, 2.132, 18.96], [2.142, 9.792, 24.694], [5.712, 8.04, 21.026], [2.139, 3.107, 23.168], [2.3, 9.408, 19.205], [5.639, 8.356, 23.174], [6.776, 9.415, 16.464], [3.89, 6.953, 22.688], [3.723, 8.091, 18.942], [9.141, 9.788, 24.699], [7.389, 9.475, 22.881], [2.139, 1.731, 24.641], [9.712, 5.788, 20.267], [7.175, 4.482, 19.919], [3.892, 0.442, 24.266], [3.916, 6.848, 20.399], [8.248, 4.288, 15.527], [2.14, 6.982, 24.644], [0.39, 9.475, 22.878], [0.393, 6.954, 22.687], [2.968, 0.371, 15.008], [0.39, 4.225, 22.876], [5.64, 3.108, 23.168], [7.391, 0.441, 24.267], [2.137, 4.54, 24.695], [7.388, 6.955, 22.688], [1.838, 2.919, 21.044], [3.889, 1.704, 22.684], [7.39, 5.691, 24.267], [0.392, 1.703, 22.683], [9.14, 3.107, 23.168], [8.967, 8.268, 21.05], [5.641, 4.536, 24.697], [5.824, 7.704, 15.869], [3.889, 5.691, 24.269], [7.391, 1.703, 22.684], [2.632, 9.391, 13.848], [0.391, 5.691, 24.266], [9.14, 6.978, 24.641], [0.351, 7.444, 20.491], [3.89, 4.226, 22.88], [0.45, 9.796, 20.059], [9.14, 8.357, 23.172], [7.414, 7.601, 19.09], [3.893, 9.478, 22.877], [9.14, 1.727, 24.637], [4.278, 3.383, 16.72], [2.141, 8.358, 23.171], [5.819, 4.063, 18.293], [0.391, 0.442, 24.264], [7.592, 5.25, 13.949], [0.619, 4.244, 20.151], [7.279, 2.594, 15.152], [5.639, 9.785, 24.702], [0.701, 7.982, 18.372], [9.141, 4.538, 24.695], [1.093, 4.472, 18.183], [3.636, 1.219, 16.601], [5.5, 2.848, 21.112], [0.206, 1.145, 20.659], [5.641, 1.726, 24.636], [7.391, 4.226, 22.878], [5.637, 6.977, 24.643], [3.048, 7.416, 14.379], [0.53, 5.552, 13.973], [3.982, 2.997, 14.203], [7.144, 2.359, 18.592], [1.062, 8.679, 15.527], [6.991, 4.808, 16.975], [2.103, 4.571, 15.392], [0.036, 2.212, 19.053], [0.684, 3.748, 16.622], [8.888, 1.32, 18.074], [5.598, 6.468, 12.918], [9.926, 3.686, 13.932], [10.146, 5.227, 15.906], [4.746, 5.394, 19.358], [4.963, 8.906, 13.668], [1.73, 2.337, 16.484], [4.313, 1.418, 20.564], [7.604, 10.086, 18.189], [0.976, 9.401, 12.85], [4.571, 5.453, 15.118], [10.409, 8.765, 16.832], [2.568, 10.642, 17.797], [4.86, 7.221, 14.407], [5.734, 9.912, 11.823], [7.457, 10.429, 14.943], [7.702, 6.318, 20.514]]}, "run_times": ["melt and quench of 2 cells with the learned potential PET-MAD, 64 runs (170 atoms): 4,254 to 5,451 s each on 4 vCPUs (AMD EPYC).", "r²SCAN relaxation, 128 runs (170 atoms): 150 to 1,060 s each on 16 vCPUs (AMD EPYC, Intel Xeon).", "HSE06 single point, 4 runs (170 atoms): 448 to 1,343 s each on 16 vCPUs (AMD EPYC, Intel Xeon)."]}